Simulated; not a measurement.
{"reaction": "SnH2Br2 → SnH2Br + Br", "what": "Loss of Br from dibromodihydridotin as a radical, in the gas", "about": "Each species is calculated as one uncharged molecule in vacuum, in its lowest form found, whatever its form in a real solid, liquid or vapour. Molecules are chosen to fill series, and some have never been made.", "series": ["Loss of Br from MH2Br2 as a radical, in the gas", "Loss of X from SnH2X2 as a radical, in the gas", "Loss of Br from SnBrₙH₄₋ₙ as a radical, in the gas"], "method": {"program": "The DFT code, in Gaussian basis sets, with all electrons and scalar relativity (X2C).", "structures": "Shapes, conformers and spins were searched with the learned potential OrbMol-v2. The lowest few of each spin were then relaxed in PBE0-D3(BJ), which also gave the harmonic vibrations. That used x2c-TZVPPall on C and H, and the energies' basis on other atoms.", "energies": "Single points on those structures, each with a search for lower electronic states, in x2c-TZVPPall (quadruple zeta from K on) with added diffuse functions, and with no counterpoise correction. Open shells are unrestricted, and so is a singlet where that lowers it. Each species has the spin that is lowest in ωB97M-V, which is the main method. ωB97M(2) is a double hybrid.", "CCSD(T)": "On restricted Hartree–Fock orbitals, in x2c-TZVPPall, plus MP2's change on going to x2c-QZVPPall with added diffuse functions. Hf to Hg instead have cc-pwCVTZ-PP and cc-pwCVQZ-PP, with core potentials. The valence is correlated, with any shells just under it, and the rest is frozen. It isn't extrapolated to a complete basis.", "thermal_terms": "An ideal gas at 1 bar, of rigid rotors with PBE0-D3(BJ)'s unscaled harmonic vibrations. The entropy of modes under about 100 cm⁻¹ is damped by Grimme's formula. Only one conformer counts, so entropies and free energies of floppy molecules are rough. All the methods share these terms, and the spin–orbit shift.", "charges_and_bond_orders": "Intrinsic charges and spin populations come from the DFT code's own form of intrinsic atomic orbitals, and bond orders are Wiberg–Mayer indices in similar orbitals.", "spin_orbit_coupling": "Its shift is that of self-consistent two-component PBE0, in a triple-zeta basis with spin–orbit core potentials on heavy atoms. A light degenerate radical has its first-order lowering instead, and a free F, Cl or Br atom has its hydride's shift plus that lowering (an atom's from the DFT code's built-in PBE atom)."}, "check_against_measurements": "On 36 measured main-group bond enthalpies (nearly all to H, halogens or alkyls, and none of them to Ga or In), ωB97M-V is off by a mean of 10 kJ/mol (3.1%), and passes the marks that were set beforehand. Its changes between like molecules are 18% off, and 40 of the 40 clear ones have the right sign. The other methods' mean errors are PBE0-D3(BJ) 4.7% on 39, r²SCAN-D4 5.4% on 39, ωB97M(2) 3.3%, CCSD(T) 3.3% on 38. Cases that the two ωB97M functionals were probably fitted to don't count for those.", "check_of_the_search": "Of 139 random reactions that were searched again, with 2.5 times the effort and other random starts, 0 of 263 species and 2 of 32 saddles came out over 4 kJ/mol lower. The largest fall in a barrier was 41 kJ/mol (13%). The reaction enthalpies moved by a mean of 0.1 kJ/mol (0.04%). That leaves out 1 whose repeat hadn't ended.", "products_less_reactants": {"enthalpy_at_298_K_kJ_per_mol": {"ωB97M-V": 315.1, "PBE0-D3(BJ)": 321.0, "r²SCAN-D4": 319.4, "ωB97M(2)": 327.4, "CCSD(T)": 323.8}, "agreement": "The 5 values agree on its sign. They span 12 kJ/mol, or 4% of ωB97M-V's.", "its_parts_kJ_per_mol": {"ωB97M-V electronic energy": 335.2, "spin–orbit shift": -15.7, "PBE0-D3(BJ) zero-point energy": -6.7, "heating to 298 K": 2.3}, "PBE0-D3(BJ)_entropy_at_298_K_J_per_mol_K": 138, "ωB97M-V_Gibbs_energy_at_1_bar_kJ_per_mol": {"298 K": 274, "500 K": 245, "700 K": 217}, "D3(BJ)_dispersion's_part_of_PBE0's_value_kJ_per_mol": 5.9}, "the_broken_bond_in_PBE0-D3(BJ)": {"ligand": "Br", "distances_Å": {"Sn–Br": 2.466}, "bond_order": 0.89, "relaxed_force_constant_N_per_m": 194, "ligand's_intrinsic_charge_e": -0.32, "ligand's_Bader_charge_e": -0.51, "electronic_energy_to_part_the_unrelaxed_fragments_kJ_per_mol": 344, "their_relaxation_afterwards_kJ_per_mol": {"the rest": -4, "the ligand": 0}}, "ceilings_on_the_rate": {"method": "A rough ceiling, as no path was searched: the equilibrium constant, times the rate at which the two products would rejoin if every collision of hard spheres 5 Å across did so, and at most kT/h. A barrier to rejoining, a change of spin or the need to line up makes the real rate lower, perhaps by powers of ten. It's the forward rate alone, in the high-pressure limit, so a small molecule at a reactor's pressure can be far slower, and a surface far faster. The rates aren't checked against measurements, and an error of 10 kJ/mol changes one 8-fold at 300 °C. The methods share their entropies, whose error can be tenfold too, and isn't in the spread.", "200 °C": {"log10_of_the_rate_per_s": {"ωB97M-V": -17.8, "PBE0-D3(BJ)": -18.5, "r²SCAN-D4": -18.3, "ωB97M(2)": -19.2, "CCSD(T)": -18.8}, "spread_across_methods_in_powers_of_ten": 1.4, "in_ωB97M-V": {"set_by": "the products' parting", "ΔH_kJ_per_mol": 315, "log10_of_the_prefactor_of_exp(−ΔH/RT)_per_s": 17.0}}, "300 °C": {"log10_of_the_rate_per_s": {"ωB97M-V": -11.8, "PBE0-D3(BJ)": -12.3, "r²SCAN-D4": -12.1, "ωB97M(2)": -12.9, "CCSD(T)": -12.6}, "spread_across_methods_in_powers_of_ten": 1.1, "in_ωB97M-V": {"set_by": "the products' parting", "ΔH_kJ_per_mol": 315, "log10_of_the_prefactor_of_exp(−ΔH/RT)_per_s": 16.9}}, "400 °C": {"log10_of_the_rate_per_s": {"ωB97M-V": -7.5, "PBE0-D3(BJ)": -8.0, "r²SCAN-D4": -7.8, "ωB97M(2)": -8.5, "CCSD(T)": -8.2}, "spread_across_methods_in_powers_of_ten": 1.0, "in_ωB97M-V": {"set_by": "the products' parting", "ΔH_kJ_per_mol": 315, "log10_of_the_prefactor_of_exp(−ΔH/RT)_per_s": 16.9}}}, "species": [{"species": "SnH2Br2", "name": "dibromodihydridotin", "formula": "H2Br2Sn", "spin": "singlet", "starts_relaxed": {"by the learned potential": 16, "by DFT, until clearly higher": 3}, "in_PBE0-D3(BJ)": {"bonds_to_the_centre": [{"ligand": "H", "count": 2, "distances_Å": {"Sn–H": 1.699}, "bond_order": 0.9, "relaxed_force_constant_N_per_m": 228, "ligand's_intrinsic_charge_e": -0.12}, {"ligand": "Br", "count": 2, "distances_Å": {"Sn–Br": 2.466}, "bond_order": 0.89, "relaxed_force_constant_N_per_m": 194, "ligand's_intrinsic_charge_e": -0.32}], "angles_degrees": {"Br–Sn–Br": [107], "Br–Sn–H": [108], "H–Sn–H": [117]}, "centre's_charge_e": {"intrinsic": 0.88, "Bader": 1.6}, "dipole_moment_D": 2.19, "highest_filled_level_eV": -8.44, "orbital_gap_eV": 6.66, "zero_point_energy_kJ_per_mol": 40.3, "entropy_at_298_K_J_per_mol_K": 335, "strongest_harmonic_infrared_bands_[cm⁻¹,km/mol]": [[269, 48], [620, 159], [669, 104], [1968, 69], [1982, 97]], "atoms_Å": "Sn 0.000 0.000 0.000; H -1.623 -0.501 -0.043; H 0.577 0.640 1.464; Br 0.316 1.705 -1.753; Br 1.410 -1.935 -0.592"}}, {"species": "SnH2Br", "name": "bromodihydridotin", "formula": "H2BrSn", "spin": "doublet", "⟨S²⟩_in_ωB97M-V": 0.753, "starts_relaxed": {"by the learned potential": 16, "by DFT, until clearly higher": 3}, "in_PBE0-D3(BJ)": {"bonds_to_the_centre": [{"ligand": "H", "count": 2, "distances_Å": {"Sn–H": 1.725}, "bond_order": 0.93, "relaxed_force_constant_N_per_m": 200, "ligand's_intrinsic_charge_e": -0.12}, {"ligand": "Br", "count": 1, "distances_Å": {"Sn–Br": 2.491}, "bond_order": 0.97, "relaxed_force_constant_N_per_m": 179, "ligand's_intrinsic_charge_e": -0.32}], "angles_degrees": {"Br–Sn–H": [106], "H–Sn–H": [111]}, "centre's_charge_e": {"intrinsic": 0.56, "Bader": 1.15}, "centre's_intrinsic_spin_population": 0.78, "dipole_moment_D": 2.18, "highest_filled_level_eV": -6.56, "orbital_gap_eV": 2.89, "zero_point_energy_kJ_per_mol": 33.6, "entropy_at_298_K_J_per_mol_K": 298, "strongest_harmonic_infrared_bands_[cm⁻¹,km/mol]": [[252, 25], [536, 55], [676, 76], [1826, 95], [1873, 192]], "atoms_Å": "Sn 0.000 0.000 0.000; H 1.462 0.792 0.459; H -0.823 0.870 -1.241; Br 0.703 -2.150 -1.042"}}, {"species": "Br", "name": "bromine atom", "formula": "Br", "smiles": "[Br]", "spin": "doublet", "⟨S²⟩_in_ωB97M-V": 0.752}], "run_times": ["search over shapes, conformers and spins, with the learned potential OrbMol-v2, 2 runs (4 to 5 atoms): 16 to 18 s each on 4 vCPUs (AMD EPYC).", "PBE0-D3(BJ) relaxations and vibrations, in the DFT code, 3 runs (1 to 5 atoms): 7 to 282 s each on 4 vCPUs (AMD EPYC, Intel Xeon).", "single points in four functionals, with PBE0's charges and bond orders, in the DFT code, 3 runs (1 to 5 atoms): 12 to 79 s each on 4 vCPUs (AMD EPYC, Intel Xeon).", "PBE0 single points without and with spin–orbit coupling, in the DFT code, 3 runs (2 to 5 atoms): 3 to 14 s each on 4 vCPUs (AMD EPYC).", "CCSD(T) in a triple-zeta basis, and MP2 in a quadruple-zeta one, in the DFT code, 2 runs (4 to 5 atoms): 19 to 35 s each on 8 vCPUs (AMD EPYC).", "CCSD(T) in a triple-zeta basis, and MP2 in a quadruple-zeta one, in the DFT code (1 atoms): 4 s on 4 vCPUs (AMD EPYC).", "PBE0-D3(BJ) single points of the two unrelaxed fragments, in the DFT code (4 atoms): 6 s on 4 vCPUs (AMD EPYC)."]}